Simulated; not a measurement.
{"formula": "LiTl2AgF8", "space_group": "P-1", "property": "spin–orbit splittings at the band edges", "method": {"name": "r²SCAN with spin–orbit coupling", "program": "dft", "known_error": "In our tests on 11 semiconductors with no atom heavier than tellurium, r²SCAN's split-off energies were typically 5% under the measured ones (in Carrier and Wei, arXiv:cond-mat/0403409), while its gaps are usually too narrow, and its spin splittings have had only one test against measurement (Sakano et al., arXiv:1205.3005)."}, "notes": ["The bands, and so the gap, were made self-consistent with spin–orbit coupling, with no atom moved.", "The crystal has an inversion, which with time reversal keeps every level twofold, so no band's spins are split.", "Coordinates of k are in the reciprocal axes of the conventional cell.", "The remaining notes are on the crystal's structure and ground state.", "r²SCAN puts Cu's and Ag's filled d levels too high, so such a compound's gap is typically 1 to 2 eV too narrow, and can close."], "values": {"r²SCAN_gap_without_the_coupling_eV": 0.09, "r²SCAN_gap_with_the_coupling_eV": 0.07, "valence_top_at": "zone-boundary point k = (0, 0.5, 0)", "conduction_bottom_at": "Γ", "valence_spin_splitting_meV": 0, "valence_spin_splitting_coefficient_α_eV_Å": 0, "conduction_spin_splitting_meV": 0, "conduction_spin_splitting_coefficient_α_eV_Å": 0}, "structure": {"cell": {"a": 4.091, "b": 5.593, "c": 7.231, "alpha": 93.73, "beta": 91.29, "gamma": 91.23}, "sites": [["Li", "1a", 0, 0, 0], ["Tl", "2i", 0.4276, 0.4785, 0.2434], ["Ag", "1b", 0, 0, 0.5], ["F", "2i", 0.077, 0.3635, 0.7457], ["F", "2i", 0.1058, 0.1684, 0.218], ["F", "2i", 0.4002, 0.7306, 0.0162], ["F", "2i", 0.4333, 0.7244, 0.5071]], "relaxed_in": "r²SCAN", "starting_structure": "a calculated one from the Alexandria database"}, "ground_state": {"method": "r²SCAN", "program": "dft", "energy_above_hull_meV_per_atom": 46, "magnetic_order": "none"}, "notes_on_the_results": {"notes": ["Without the coupling, neither edge is a threefold level that lies clear of the other bands, so no split-off energy is given."]}, "run_times": {"this_property": ["r²SCAN+SOC single point with band energies (12 atoms, 160 k-points, with a search for the band edges over many further k-points): 15 s on 16 vCPUs (Intel Xeon)."]}}